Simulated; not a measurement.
{"formula": "Ag2ScF5", "space_group": "Pnma", "property": "electric field gradients and quadrupole couplings", "method": {"name": "r²SCAN", "program": "dft", "known_error": "In our tests on 74 crystals, 83 quadrupole couplings of various elements lay typically 10% from the measured ones, and within 25% four times in five, though small ones can be far off."}, "notes": ["The gradients are for atoms at rest. Vzz is the tensor's principal value of largest size. A coupling is the size of eQVzz/h, for the isotope's tabulated quadrupole moment Q (Stone, IAEA, INDC(NDS)-0833, 2021). A site's number counts its element's sites in the structure's order.", "The remaining notes are on the crystal's structure and ground state.", "r²SCAN puts Cu's and Ag's filled d levels too high, so such a compound's gap is typically 1 to 2 eV too narrow, and can close."], "caution": "Some of these results are doubtful; see the notes after them.", "structure": {"cell": {"a": 10.161, "b": 6.65, "c": 6.159}, "sites": [["Ag", "8d", 0.172, 0.0031, 0.0391], ["Sc", "4c", 0.0042, 0.25, 0.5693], ["F", "4c", 0.017, 0.25, 0.9031], ["F", "4c", 0.1662, 0.25, 0.3781], ["F", "4c", 0.3095, 0.25, 0.8334], ["F", "8d", 0.0745, 0.5405, 0.6507]], "relaxed_in": "r²SCAN", "starting_structure": "a guess, made by putting other elements into another crystal's structure, and relaxing or resizing it with learned potentials"}, "values": {"sites": {"Ag": {"Vzz_1e21_V_per_m2": -3.21, "asymmetry": 0.85}, "Sc": {"Vzz_1e21_V_per_m2": -2.29, "asymmetry": 0.25, "Vzz_axis": "at 24° to its shortest bond (to F)", "isotope": "45Sc", "quadrupole_coupling_size_MHz": 12.2, "highest_NQR_line_MHz": 2.6}, "F1": {"Vzz_1e21_V_per_m2": 2.31, "asymmetry": 0.28}, "F2": {"Vzz_1e21_V_per_m2": 1.54, "asymmetry": 0.76}, "F3": {"Vzz_1e21_V_per_m2": -1.48, "asymmetry": 0.04}, "F4": {"Vzz_1e21_V_per_m2": -3.05, "asymmetry": 0.74}}}, "ground_state": {"method": "r²SCAN", "program": "dft", "energy_above_hull_meV_per_atom": 0, "magnetic_order": "none"}, "notes_on_the_results": {"notes": ["Where the asymmetry is near 1, Vzz's sign and axis say little."]}, "run_times": {"this_property": ["r²SCAN single point with electric field gradients (32 atoms, 90 k-points): 13 s on 16 vCPUs (AMD EPYC)."]}}